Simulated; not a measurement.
{"formula": "Gd4GaSbS9", "space_group": "Aea2", "property": "the gap and the moments in a hybrid functional", "method": {"name": "a hybrid functional, starting from the crystal as relaxed in r²SCAN", "program": "dft", "settings": {"hybrid": "PBE0"}, "run_in": "PBE0", "as_run": ["The DFT code calculated the crystal as relaxed in r²SCAN, with no atom moved and in its magnetic order, in PBE0, which has 25% exact exchange at every range, with the rest of exchange and correlation from PBE."], "in_general": "Bands and any moments are made self-consistent in the hybrid from the ground state's magnetic order, with atoms held and without spin–orbit coupling. The less a crystal screens, the more exact exchange it needs. In our tests against 125 nonmagnetic solids' measured gaps, HSE06 was mostly nearer where PBE0 gave under 5 eV, which averaged 0.5 too wide. PBE0 was nearer above. Beyond 6.5 eV both fell short. The DFT code gives the levels and the moments, and our own scripts find the band edges among them."}, "notes": ["The DFT code calculated the crystal as relaxed in r²SCAN, with no atom moved and in its magnetic order, in PBE0, which has 25% exact exchange at every range, with the rest of exchange and correlation from PBE."], "structure": {"cell": {"a": 13.603, "b": 13.979, "c": 14.227}, "sites": [["Gd", "8b", 0.0995, 0.1719, 0], ["Gd", "8b", 0.1041, 0.1102, 0.4509], ["Gd", "8b", 0.185, 0.1661, 0.718], ["Gd", "8b", 0.1878, 0.3906, 0.4909], ["Ga", "8b", 0.0909, 0.3951, 0.227], ["Sb", "8b", 0.1141, 0.4213, 0.7633], ["S", "4a", 0, 0, 0.0069], ["S", "4a", 0, 0, 0.6359], ["S", "8b", 0.011, 0.1925, 0.8198], ["S", "8b", 0.0697, 0.2536, 0.5747], ["S", "8b", 0.0812, 0.0936, 0.2543], ["S", "8b", 0.0997, 0.4097, 0.935], ["S", "8b", 0.1882, 0.3019, 0.1324], ["S", "8b", 0.1977, 0.4865, 0.3143], ["S", "8b", 0.2451, 0.2326, 0.3861], ["S", "8b", 0.247, 0.0581, 0.0702]], "relaxed_in": "r²SCAN", "starting_structure": "a measured one from the Crystallography Open Database"}, "values": {"band_gap_by_PBE0_in_eV": 3.8}, "notes_on_the_results": {"notes": ["Band gap (PBE0): 3.80 eV, indirect, from a point near k = (0.36, 0.02, 0) to the zone-boundary point k = (0, 0, 1). The least direct gap is 3.86 eV, at a point near k = (0.36, 0.02, 0). r²SCAN's own gap is 2.48 eV, and its least direct gap is 2.54 eV. Here k is in the reciprocal axes of the conventional cell.", "Moments in PBE0: Gd1 6.99 (6.97 before), Gd2 6.98 (6.96 before), Gd3 6.99 (6.97 before), Gd4 6.99 (6.97 before) μB, with a net moment of 0.00 μB per formula unit."]}, "run_times": {"this_calculation": ["PBE0 single point with band energies (60 atoms, 4 k-points, bands at 2 k-points, spin-polarised): 5.7 min on 32 vCPUs (AMD EPYC)."]}}